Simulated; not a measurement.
{"formula": "Sr2OsO5", "space_group": "Pnma", "property": "a calculation that gave no result", "of": {"calculation": "the dielectric response"}, "method": {"name": "the dielectric response, for the crystal as relaxed in r²SCAN", "program": "dft"}, "notes": ["Perturbation theory here doesn't take r²SCAN with spin. So this calculation moves atoms for the vibrations and the Born charges, and takes the electronic permittivity from HSE06, or failing that from PBEsol. It also repeats the whole in PBEsol, for comparison. But where the gap on the k-mesh is under 0.3 eV, it first relaxes the crystal again, with a U or in PBEsol, and in PBEsol perturbation theory gives everything.", "The remaining notes are on the crystal's structure and ground state.", "The ground state's band edges weren't searched for again with spin–orbit coupling, so its gap with that may be too wide. The ground state's two gaps alone don't show whether spin–orbit coupling has inverted the bands.", "The magnetic orders were compared without spin–orbit coupling, which is strong on Os, and can change which is lowest.", "r²SCAN can choose the wrong magnetic order, or give one to a crystal that really has none."], "caution": "The crystal's structure or ground state is in some doubt; see the notes after the results.", "structure": {"cell": {"a": 7.198, "b": 5.419, "c": 11.087}, "sites": [["Sr", "4c", 0.0121, 0.25, 0.219], ["Sr", "4c", 0.3396, 0.25, 0.9169], ["Os", "4c", 0.3253, 0.25, 0.561], ["O", "4a", 0, 0, 0], ["O", "4c", 0.2151, 0.25, 0.3969], ["O", "4c", 0.4618, 0.25, 0.7064], ["O", "8d", 0.1678, 0.0019, 0.611]], "relaxed_in": "r²SCAN", "starting_structure": "a calculated one from the Materials Cloud three-dimensional crystals database, as copied in the data set Massive Atomic Diversity"}, "ground_state": {"method": "r²SCAN", "program": "dft", "energy_above_hull_meV_per_atom": 18, "magnetic_order": "antiferromagnetic"}, "notes_on_the_results": {"notes": ["In r²SCAN the gap is under 0.3 eV, so the crystal was relaxed again in PBEsol+U, with a U of 2.5 eV on Os. Its cell is then 1.6% smaller, and its gap on the k-mesh is 0.11 eV. This cell's response would need more memory than we allow.", "The remaining notes are on the crystal's structure and ground state.", "The crystal lies 18 meV per atom above another structure of this formula, one from our own calculations in space group C2/m.", "In its magnetic order, a distortion strains the crystal by up to 0.2% and shifts atoms by up to 0.06 Å, which is averaged out in the structure that is given.", "Without a U, the gap in r²SCAN of a compound with moments on an open d shell can be several times too narrow."]}, "run_times": {"this_calculation": ["PBEsol+U single point, 8 runs (64 atoms, spin-polarised): from 13 s (12 k-points) to 2.4 min (64 k-points) on 16 vCPUs, summing to 8.0 min.", "PBEsol+U search for the lowest filling of the orbitals (64 atoms, 4 k-points, spin-polarised, light settings): 4.6 min on 16 vCPUs (Intel Xeon).", "PBEsol+U relaxation, 2 runs (64 atoms, spin-polarised): 41 s (24 k-points, 6 steps) and 2.7 min (60 k-points, 5 steps) on 16 vCPUs.", "PBEsol+U single point with band energies, 2 runs (64 atoms, 120 k-points, spin-polarised): 4.3 min (bands at 57 k-points) and 5.9 min (bands at 105 k-points) on 16 vCPUs (Intel Xeon).", "PBEsol+U DFPT Γ-point phonons, permittivity and Born charges with their ground state, out of memory (64 atoms, 60 k-points, spin-polarised): 9.8 min on 16 vCPUs (Intel Xeon).", "Together these used 9.6 vCPU-hours."]}}